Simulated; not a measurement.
{"formula": "Rb2CuCr4O14·2H2O", "space_group": "P-1", "property": "refractive index and optical absorption", "method": {"name": "r²SCAN by independent particles, moved to HSE06's gap, without excitons, local fields, phonons or spin–orbit coupling", "program": "dft", "known_error": "We have no test on magnets, and in our tests on 54 other crystals with direct gaps over 1.2 eV, it missed the refractive index measured below the gap by 3% on average."}, "notes": ["The onsets share the error of HSE06's gap. In our tests on nine magnetic oxides of copper, HSE06's gap was always wider than the measured one, by 1.4 eV on average.", "Coordinates of k are in the reciprocal axes of the conventional cell.", "The remaining notes are on the crystal's structure and ground state.", "r²SCAN can choose the wrong magnetic order, or give one to a crystal that really has none."], "caution": "Some of these results are doubtful; see the notes after them.", "values": {"refractive_index_at_long_wavelengths": 1.86, "electronic_permittivity": 3.45, "refractive_index_at_589_nm": 1.9, "refractive_index_at_589_nm_by_polarisation": {"at 25° from a": 1.83, "at 36° from b": 1.9, "at 33° from c": 1.98}, "birefringence_at_long_wavelengths": 0.127, "birefringence_at_589_nm": 0.143, "abbe_number": 25, "onset_of_direct_absorption_at_1_per_μm_eV": 3.91, "onset_above_band_gap_eV": 0.19, "onset_of_direct_absorption_at_10_per_μm_eV": 4.79, "direct_absorption_at_589_nm_per_μm": 0, "efficiency_of_an_ideal_solar_cell_0.5_μm_thick_by_direct_absorption_percent": 0.1}, "structure": {"cell": {"a": 7.756, "b": 7.738, "c": 7.464, "alpha": 92.36, "beta": 89.78, "gamma": 121.93}, "sites": [["Rb", "2i", 0.21, 0.7208, 0.6772], ["Cu", "1a", 0, 0, 0], ["Cr", "2i", 0.3138, 0.5672, 0.1604], ["Cr", "2i", 0.2714, 0.226, 0.6278], ["O", "2i", 0.1494, 0.3426, 0.0793], ["O", "2i", 0.1311, 0.2987, 0.5496], ["O", "2i", 0.2074, 0.6409, 0.3011], ["O", "2i", 0.2215, 1.0014, 0.1202], ["O", "2i", 0.1548, 0.0589, 0.7831], ["O", "2i", 0.4143, 0.7278, 1.0035], ["O", "2i", 0.3362, 0.121, 0.4731], ["O", "2i", 0.5118, 0.5612, 0.2744], ["H", "2i", 0.2361, 0.0306, 0.2503], ["H", "2i", 0.3536, 0.1017, 0.0699]], "relaxed_in": "r²SCAN", "starting_structure": "a measured one from the Crystallography Open Database"}, "ground_state": {"method": "r²SCAN", "program": "dft", "energy_above_hull_meV_per_atom": 0, "magnetic_order": "ferromagnetic", "kind_of_order_is_decided_in_this_method": false}, "notes_on_the_results": {"notes": ["Every transition is moved up by 2.36 eV, which makes the least direct gap 3.88 eV, as in HSE06. The band gap in HSE06 is 3.73 eV, and without a phonon or the flip of a spin nothing is absorbed between the two.", "The transition across r²SCAN's least direct gap, at the zone-boundary point k = (0.5, −0.5, 0), is forbidden or nearly so: its Kane energy 2|p|²/m is under 0.01 eV. The first transition at that point whose mean Kane energy is 1 eV or more lies 2.26 eV higher.", "Some polarisation reaches 1 per μm at 3.88 eV, but from 4.00 to 4.47 eV none does, and only at 4.63 eV do they all. The first polarisation lies at 57° from a and the last at 25° from a, 78° apart. In between, the strongest absorption falls back to 0.00 per μm, at 4.15 eV.", "Up to 11 eV, the mean ε₂, smoothed, has 6 peaks, of which the lowest in energy and the most prominent are 1.7 at 4.9 eV, 5.3 at 6.2 eV, 3.9 at 7.1 eV and 4.4 at 8.0 eV.", "The shift exceeds the gap that it corrects, so the strength of the absorption near the edge is uncertain. Where that absorption is strong, the index is uncertain too, even at long wavelengths. In a magnet one shift for all transitions is crude, and those within an ion's own shell, which colour many such crystals, are missing.", "A weaker band lies below the main absorption, and the onset at 1 per μm may be either's.", "The remaining notes are on the crystal's structure and ground state.", "The crystal's relaxation moved far from the starting structure.", "Its cell's a ends 7% longer than in the measured structure from which it began, which is beyond the usual error.", "The magnetic order is undecided, since the lowest states are too close to rank with confidence. The spins lie 7.5 Å or more apart and hardly couple, so they would be paramagnetic at all but the lowest temperatures.", "Without a U, the gap in r²SCAN of a compound with moments on an open d shell can be several times too narrow."]}, "run_times": {"this_property": ["HSE06 single point with band energies (27 atoms, 3×3×3 k-mesh, bands at 8 k-points, spin-polarised): 1.7 min on 16 vCPUs (AMD EPYC).", "r²SCAN single point with independent-particle optics, 2 runs (27 atoms, 120 k-points, spin-polarised): 1.8 min (1 k-point for the optics, 59 empty bands) and 23 min (102 empty bands) on 16 vCPUs (AMD EPYC).", "Together these used 7.1 vCPU-hours."]}}